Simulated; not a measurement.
{"series": "Core levels after a step on several surfaces: first GaEt₃ binds at X–H and loses Et as C₂H₆; and in this step the grafted group loses Et as C₂H₆ to another X–H", "what_changes": "the surface", "about": "These values are gathered from the members' own records, and the series may have further members that aren't given here. A pair of members is compared in the methods that have both. The methods disagree on it if two put it in opposite orders, each by more than any stated margin, and it's otherwise too close to tell if one is within that margin. Signs are counted likewise. A percentage is null where the mean size is within the margin. Agreement between methods doesn't show that they're right.", "quantities": [{"quantity": "Ga 2p3/2 binding energy from the clean face's vacuum level, in eV", "methods_and_checks": ["Plane-wave PAW DFT in VASP 6.6.1, as the difference of total energies with and without a core hole, corrected on a surface for the hole's periodic images. Each functional takes the same structure, which r²SCAN+rVV10 in our DFT code relaxed, mostly from a learned potential's proposal. Each element's binding energies are tied to one measured line, so the functionals' agreement on their size shows little, and it's their changes between members that test them. The runs have a frozen core, and on our test molecules r²SCAN's 2p shifts of Al, Si, P and S were on average 6 to 7% larger than all-electron PySCF's, by up to 0.6 eV, and some metals' were off by as large a share or more. A small shift whose initial- and final-state parts nearly cancel can be off by a larger one. A member with unlike atoms of an element gives the sort that its note names. Unless the quantity names an element, that atom can be of another element from one member to the next, as the one that binds comes first. Outside metals each face has its own zero, its vacuum level, so a change of binding energy between faces includes that of their potentials, and spectra wouldn't show it as it stands. Members can differ in their site and coverage, and their own records have the known errors."], "members": [{"member": "amorphous InGaZnO₄ with 6.9 OH per nm²", "note": "2p3/2 of Ga in C2H5Ga, bonded to C, and to 3 O of the surface; its sort is unchecked against measurements", "r²SCAN": 1122.1, "HSE06": 1122.19, "PBEsol": 1121.94}, {"member": "amorphous SiO₂ with 4.1 OH per nm²", "note": "2p3/2 of Ga in C2H5Ga, bonded to C, and to 2 O of the surface; its sort is unchecked against measurements", "r²SCAN": 1124.31, "HSE06": 1124.4, "PBEsol": 1124.14}, {"member": "hydroxylated rutile SnO₂(110), with 4.7 terminal OH and 4.7 bridging OH per nm²", "note": "2p3/2 of Ga in C2H5Ga, bonded to C, and to 4 O of the surface; its own record has a doubt; its sort is unchecked against measurements", "r²SCAN": 1123.02, "HSE06": 1123.15, "PBEsol": 1122.76}, {"member": "hydroxylated α-Al₂O₃(0001), with 15.3 bridging OH per nm²", "note": "2p3/2 of Ga in C2H5Ga, bonded to C, and to 3 O of the surface; its sort is unchecked against measurements", "r²SCAN": 1120.99, "HSE06": 1121.03, "PBEsol": 1120.86}, {"member": "hydroxylated β-Ga₂O₃(010), with 5.8 terminal OH and 5.8 bridging OH per nm²", "note": "2p3/2 of Ga in C2H5Ga, bonded to C, and to 4 O of the surface; its sort is unchecked against measurements", "r²SCAN": 1122.06, "HSE06": 1122.19, "PBEsol": 1121.86}], "agreement": {"margin": 0.1, "all methods": {"on_each_member's_sign": {"agree": 5, "disagree": 0}, "on_each_pair's_order": {"agree": 9, "disagree": 0, "too_close_to_tell": 1}}, "HSE06 against r²SCAN": {"on_each_member's_sign": {"agree": 5, "disagree": 0}, "on_each_pair's_order": {"agree": 9, "disagree": 0, "too_close_to_tell": 1}, "mean_difference": 0.096, "mean_absolute_difference_as_percent_of_the_mean_size": 0.0, "mean_absolute_difference_in_changes_between_members_as_percent_of_their_mean_size": 2.9}, "PBEsol against r²SCAN": {"on_each_member's_sign": {"agree": 5, "disagree": 0}, "on_each_pair's_order": {"agree": 9, "disagree": 0, "too_close_to_tell": 1}, "mean_difference": -0.184, "mean_absolute_difference_as_percent_of_the_mean_size": 0.0, "mean_absolute_difference_in_changes_between_members_as_percent_of_their_mean_size": 3.9}}}, {"quantity": "C 1s binding energy from the clean face's vacuum level, in eV", "methods_and_checks": ["Plane-wave PAW DFT in VASP 6.6.1, as the difference of total energies with and without a core hole, corrected on a surface for the hole's periodic images. Each functional takes the same structure, which r²SCAN+rVV10 in our DFT code relaxed, mostly from a learned potential's proposal. Each element's binding energies are tied to one measured line, so the functionals' agreement on their size shows little, and it's their changes between members that test them. The runs have a frozen core, and on our test molecules r²SCAN's 2p shifts of Al, Si, P and S were on average 6 to 7% larger than all-electron PySCF's, by up to 0.6 eV, and some metals' were off by as large a share or more. A small shift whose initial- and final-state parts nearly cancel can be off by a larger one. A member with unlike atoms of an element gives the sort that its note names. Unless the quantity names an element, that atom can be of another element from one member to the next, as the one that binds comes first. Outside metals each face has its own zero, its vacuum level, so a change of binding energy between faces includes that of their potentials, and spectra wouldn't show it as it stands. Members can differ in their site and coverage, and their own records have the known errors."], "members": [{"member": "amorphous InGaZnO₄ with 6.9 OH per nm²", "note": "1s of C in C2H5Ga, bonded to 2 H, C and Ga; its sort is unchecked against measurements", "r²SCAN": 288.74, "HSE06": 288.77, "PBEsol": 288.84}, {"member": "amorphous SiO₂ with 4.1 OH per nm²", "note": "1s of C in C2H5Ga, bonded to 2 H, C and Ga; its sort is unchecked against measurements", "r²SCAN": 290.5, "HSE06": 290.54, "PBEsol": 290.59}, {"member": "hydroxylated rutile SnO₂(110), with 4.7 terminal OH and 4.7 bridging OH per nm²", "note": "1s of C in C2H5Ga, bonded to 2 H, C and Ga; its own record has a doubt; its sort is unchecked against measurements", "r²SCAN": 289.09, "HSE06": 289.13, "PBEsol": 289.2}, {"member": "hydroxylated α-Al₂O₃(0001), with 15.3 bridging OH per nm²", "note": "1s of C in C2H5Ga, bonded to 2 H, C and Ga; its sort is unchecked against measurements", "r²SCAN": 288.38, "HSE06": 288.41, "PBEsol": 288.49}, {"member": "hydroxylated β-Ga₂O₃(010), with 5.8 terminal OH and 5.8 bridging OH per nm²", "note": "1s of C in C2H5Ga, bonded to 2 H, C and Ga; its sort is unchecked against measurements", "r²SCAN": 288.58, "HSE06": 288.64, "PBEsol": 288.68}], "agreement": {"margin": 0.1, "all methods": {"on_each_member's_sign": {"agree": 5, "disagree": 0}, "on_each_pair's_order": {"agree": 10, "disagree": 0}}, "HSE06 against r²SCAN": {"on_each_member's_sign": {"agree": 5, "disagree": 0}, "on_each_pair's_order": {"agree": 10, "disagree": 0}, "mean_difference": 0.04, "mean_absolute_difference_as_percent_of_the_mean_size": 0.0, "mean_absolute_difference_in_changes_between_members_as_percent_of_their_mean_size": 1.5}, "PBEsol against r²SCAN": {"on_each_member's_sign": {"agree": 5, "disagree": 0}, "on_each_pair's_order": {"agree": 10, "disagree": 0}, "mean_difference": 0.102, "mean_absolute_difference_as_percent_of_the_mean_size": 0.0, "mean_absolute_difference_in_changes_between_members_as_percent_of_their_mean_size": 1.1}}}, {"quantity": "shift from the substrate's own line, of a surface atom that the species has changed, in eV", "methods_and_checks": ["Plane-wave PAW DFT in VASP 6.6.1, as the difference of total energies with and without a core hole, corrected on a surface for the hole's periodic images. Each functional takes the same structure, which r²SCAN+rVV10 in our DFT code relaxed, mostly from a learned potential's proposal. Each element's binding energies are tied to one measured line, so the functionals' agreement on their size shows little, and it's their changes between members that test them. The runs have a frozen core, and on our test molecules r²SCAN's 2p shifts of Al, Si, P and S were on average 6 to 7% larger than all-electron PySCF's, by up to 0.6 eV, and some metals' were off by as large a share or more. A small shift whose initial- and final-state parts nearly cancel can be off by a larger one. A member with unlike atoms of an element gives the sort that its note names. Unless the quantity names an element, that atom can be of another element from one member to the next, as the one that binds comes first. Outside metals each face has its own zero, its vacuum level, so a change of binding energy between faces includes that of their potentials, and spectra wouldn't show it as it stands. Members can differ in their site and coverage, and their own records have the known errors."], "members": [{"member": "amorphous InGaZnO₄ with 6.9 OH per nm²", "note": "1s of surface O bonded to Ga and In, and to Ga of the species; its sort is unchecked against measurements", "r²SCAN": 0.66, "HSE06": 0.71, "PBEsol": 0.69}, {"member": "amorphous SiO₂ with 4.1 OH per nm²", "note": "1s of surface O bonded to Si, and to Ga of the species; its sort is unchecked against measurements", "r²SCAN": -0.93, "HSE06": -0.89, "PBEsol": -0.81}, {"member": "hydroxylated rutile SnO₂(110), with 4.7 terminal OH and 4.7 bridging OH per nm²", "note": "1s of surface O bonded to H and Sn, and to Ga of the species; its own record has a doubt; its sort is unchecked against measurements", "r²SCAN": 1.38, "HSE06": 1.35, "PBEsol": 1.33}, {"member": "hydroxylated α-Al₂O₃(0001), with 15.3 bridging OH per nm²", "note": "1s of surface O bonded to 2 Al, and to Ga of the species; its sort is unchecked against measurements", "r²SCAN": -0.42, "HSE06": -0.39, "PBEsol": -0.38}, {"member": "hydroxylated β-Ga₂O₃(010), with 5.8 terminal OH and 5.8 bridging OH per nm²", "note": "1s of surface O bonded to 2 Ga, and to Ga of the species; its sort is unchecked against measurements", "r²SCAN": -0.12, "HSE06": -0.12, "PBEsol": -0.12}], "agreement": {"margin": 0.1, "all methods": {"on_each_member's_sign": {"agree": 5, "disagree": 0}, "on_each_pair's_order": {"agree": 10, "disagree": 0}}, "HSE06 against r²SCAN": {"on_each_member's_sign": {"agree": 5, "disagree": 0}, "on_each_pair's_order": {"agree": 10, "disagree": 0}, "mean_difference": 0.018, "mean_absolute_difference_as_percent_of_the_mean_size": 4.3, "mean_absolute_difference_in_changes_between_members_as_percent_of_their_mean_size": 3.5}, "PBEsol against r²SCAN": {"on_each_member's_sign": {"agree": 5, "disagree": 0}, "on_each_pair's_order": {"agree": 10, "disagree": 0}, "mean_difference": 0.028, "mean_absolute_difference_as_percent_of_the_mean_size": 6.8, "mean_absolute_difference_in_changes_between_members_as_percent_of_their_mean_size": 6.7}}}]}